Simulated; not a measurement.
{"formula": "KSrAsO4·8H2O", "space_group": "I4_1md", "property": "Seebeck coefficient against doping and temperature", "of": {"carriers": "holes"}, "method": {"name": "Boltzmann equation at a constant relaxation time, on r²SCAN's bands with spin–orbit coupling", "program": "The DFT code and BoltzTraP2 26.3.1", "known_error": "In our only tests with gaps over 1 eV in r²SCAN, on three oxides and TiCoSb, whose gaps reach 2.2 eV, it fell short of all 14 measured coefficients, typically by a third. Our checks add no k-points between the lines that a note describes, so a value can occasionally be off by several times what they show, above all where many bands cross near an edge, as in a supercell."}, "notes": ["Each mass is that of one parabolic band with as many holes and the same conductivity or Seebeck coefficient.", "The values without an axis are for grains of all orientations side by side.", "While one sign of carrier conducts, the coefficient depends on how the relaxation time changes with energy, and not on its length. The second set of values has scattering in proportion to the density of states, which in doped crystals missed measurements by more, nearly always falling short, and sometimes had the wrong sign.", "Doping only moves the Fermi level in the static crystal's bands, which is crude at 10²¹ per cm³. Phonon drag and polarons are left out, and whether the crystal can be so doped or so heated isn't calculated.", "The remaining notes are on the crystal's structure and ground state.", "The gap in r²SCAN is typically 20 to 30% too narrow, by our tests."], "caution": "Some of these results are doubtful; see the notes after them.", "values": {"net_doping_per_cm3": [1e+18, 1e+19, 1e+20, 1e+21], "seebeck_coefficient_microvolt_per_K": {"300 K": [754, 556, 358, 164], "600 K": [814, 615, 417, 218], "900 K": [833, 635, 436, 236]}, "seebeck_coefficient_with_scattering_by_density_of_states_microvolt_per_K": {"300 K": [708, 510, 312, 118], "600 K": [783, 585, 386, 188], "900 K": [813, 615, 416, 216]}, "seebeck_coefficient_by_axis_microvolt_per_K": {"a": {"300 K": [785, 587, 389, 202], "600 K": [838, 640, 442, 242], "900 K": [851, 652, 454, 253]}, "c": {"300 K": [742, 544, 346, 148], "600 K": [800, 601, 403, 203], "900 K": [822, 623, 425, 224]}}, "conductivity_over_relaxation_time_1e18_per_ohm_m_s": {"300 K": [0.0012, 0.012, 0.12, 1.0], "600 K": [0.00056, 0.0056, 0.055, 0.5], "900 K": [0.00036, 0.0036, 0.035, 0.33]}, "conductivity_over_relaxation_time_by_axis_1e18_per_ohm_m_s": {"a": {"300 K": [0.00052, 0.0052, 0.051, 0.45], "600 K": [0.0003, 0.003, 0.03, 0.28], "900 K": [0.00021, 0.0021, 0.021, 0.2]}, "c": {"300 K": [0.0027, 0.027, 0.26, 2.1], "600 K": [0.0011, 0.011, 0.11, 0.95], "900 K": [0.00065, 0.0065, 0.064, 0.59]}}, "fermi_level_below_the_valence_band_top_eV": {"300 K": [-0.18, -0.12, -0.06, 0.0], "600 K": [-0.42, -0.31, -0.19, -0.06], "900 K": [-0.68, -0.5, -0.32, -0.13]}, "conductivity_mass_in_electron_masses": {"300 K": [23, 23, 23, 28], "600 K": [50, 50, 51, 56], "900 K": [79, 79, 80, 85]}, "seebeck_mass_in_electron_masses": {"300 K": [7.5, 7.5, 7.5, 7.0], "600 K": [6.0, 6.0, 5.9, 5.6], "900 K": [4.6, 4.6, 4.6, 4.3]}, "highest_power_factor_over_relaxation_time_1e10_W_per_m_K2_s": {"300 K": 2.8, "600 K": 2.4, "900 K": 1.8}, "doping_at_that_power_factor_per_cm3": {"300 K": 7e+20, "600 K": 1e+21, "900 K": 1e+21}, "seebeck_coefficient_at_that_power_factor_microvolt_per_K": {"300 K": 192, "600 K": 218, "900 K": 236}, "gap_of_these_bands_eV": 5.12}, "structure": {"cell": {"a": 7.108, "c": 23.53}, "sites": [["K", "4a", 0, 0, -0.0002], ["Sr", "4a", 0, 0, 0.1596], ["H", "16c", 0.1095, 0.3543, 0.074], ["H", "16c", 0.1099, 0.1412, 0.3465], ["H", "16c", 0.1696, 0.2289, 0.6759], ["H", "16c", 0.1743, 0.2929, 0.7385], ["As", "4a", 0, 0, 0.5828], ["O", "8b", 0, 0.1981, 0.623], ["O", "8b", 0, 0.219, 0.3375], ["O", "8b", 0, 0.2831, 0.0872], ["O", "8b", 0, 0.3013, 0.7929], ["O", "16c", 0.2313, 0.2576, 0.4559]], "relaxed_in": "r²SCAN", "starting_structure": "a calculated one from the Materials Project"}, "ground_state": {"method": "r²SCAN", "program": "dft", "energy_above_hull_meV_per_atom": 0, "magnetic_order": "none"}, "notes_on_the_results": {"notes": ["The holes are so heavy that they may hop rather than move in bands, which the calculation assumes.", "The bands have a gap of 5.12 eV, against a gap of 5.12 eV without spin–orbit coupling.", "Within 0.3 eV of their top, the valence bands have maxima at Γ (one valley), at the zone-boundary point k = (0.5, 0.5, 0) (one valley, 0.05 eV lower), at the zone-boundary point k = (0.5, 0, 0.5) (2 valleys, in one spin–orbit branch, 0.07 eV lower), at the zone-boundary point k = (0.5, 0, 0.5) (one valley, in one spin–orbit branch, 0.07 eV lower) and further off at other points. Here k is in the reciprocal axes of the conventional cell. Valleys with a barrier of under 15 meV between them count as one. Where the coupling parts the spins, a valley that is named for a point may lie beside it. Where two bands cross, the interpolation can make the crossing look like a valley.", "The sums count the calculated bands' states within 1.2 eV of the band edges, with BoltzTraP2's limit on the Fermi function's argument (fd._FD_XMAX) set to 60. For the second set, our script finds the mean squared velocity at each energy in bins of 0.005 meV, on up to eight randomly shifted k-meshes.", "BoltzTraP2 interpolated the bands from 195 k-points that symmetry leaves distinct, and misses further points near the edges by about 1 meV. The crystal's lattice planes lie up to 11.8 Å apart, so each k-point near a band edge was put on a line of 16 across the zone, at right angles to those planes. As a check, the sums were repeated with lines of half as many, and with a Fourier series that is smoother from one line to the next, each time with other random shifts. That changes the given tables of Seebeck coefficients and conductivities by 1% or less, with a coefficient's size taken as at least 86 μV/K and at most 500.", "The highest power factor is sought among the dopings of 10¹⁷ to 10²¹ per cm³ that give the coefficient the carriers' own sign, and leave the Fermi level within 0.5 eV of the gap. At 600 and 900 K it is still rising at one of those limits."]}, "run_times": {"this_property": ["r²SCAN+SOC single point with band energies, 3 runs (62 atoms, 25 k-points): from 48 s (bands at 12 k-points) to 2.9 min (bands at 41 k-points) on 16 vCPUs (Intel Xeon), summing to 4.6 min.", "r²SCAN+SOC single point with band energies (62 atoms, 25 k-points, bands at 156 k-points): 5.9 min on 16 vCPUs (Intel Xeon).", "BoltzTraP2, band interpolation and Boltzmann transport, 3 runs (62 atoms, 58 bands): from 44 s to 47 s (both of those: 195 irreducible k-points) on 4 vCPUs (AMD EPYC), summing to 2.3 min.", "BoltzTraP2, band interpolation and search for valleys (62 atoms, 58 bands, 45 irreducible k-points): 4 s on 4 vCPUs (Intel Xeon).", "Together these used 3.0 vCPU-hours."]}}